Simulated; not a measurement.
{"material": "amorphous SiO₂/largely crystalline HfO₂ with an oxide layer of 50% Al and 50% Eu", "family": "dipole layers between amorphous silica and largely crystalline hafnia", "design": {"dopant": "Eu", "codopant": "Al", "share": 50}, "added_cations_1e14_per_cm2": {"Al": 3.63, "Eu": 3.63}, "method": "Learned potentials made this structure. NEP89 quenched the two films, and PET-MAD relaxed them, and then, with every mass set to 25 u, melted the middle of the stack at 5000 K, held it at 3200 K for 4.5 ps, cooled it to 1400 K in 9 ps and then to 100 K, and relaxed it. r²SCAN in VASP at 420 eV (PAW, Γ point, dipole correction) then relaxed it for up to 12 steps, towards 0.12 eV/Å. Atoms tagged 0 stayed where the potentials put them, and those tagged 2 moved as one body. A threshold shift is the vacuum step of a blank, which is the same stack with a layer of HfO₂, less this stack's. The learned potential is poor for open 4f shells, so it melted Y in place of Eu, and only the DFT relaxation tells the two apart. There Eu is trivalent, with its 4f electrons held in the core, so their levels are left out of the gap. Our DFT code has no PAW file of Eu, Gd or Yb with 4f in the core, so VASP calculated these cells. The undoped ones are our DFT code's.", "check_against_measurements": "This method missed its check: for six elements, differences between mean shifts were 0.32 V off, where 0.25 was allowed and predicting no change gives 0.44. That supports a large change's direction, and not its size. The other quantities are unchecked. Measured with Al alone, in other stacks: +40 mV for each 10¹⁴/cm² (Suarez-Segovia et al., IEEE Electron Device Letters), and +0.12 V for 0.56 nm of its oxide (Zheng et al., IEEE Transactions on Electron Devices, 2022). No measured shift was compared for Eu.", "limits": "There is no silicon channel, gate metal or fixed charge, and the layer was put at the interface by hand. The potentials have no explicit long-range electrostatics. PET-MAD's energies favour large dipoles more than r²SCAN's do, so it probably exaggerates differences between layers. The slab's free faces can set its gap. The melt's height is fixed by an assumed volume for each oxide, which the added thickness mostly repeats.", "note": "This is one small glass. Its step scatters from glass to glass by 0.6 to 1.2 V, depending on the layer, so only the mean of many is a prediction. A state's shares are of its weight inside VASP's PAW spheres, and another division would give other shares.", "zero_of_the_shifts": "The blank only adds HfO₂ to HfO₂, which should shift nothing, yet its vacuum step lies 0.26 ± 0.05 V from that of the stack with no layer, for an unknown cause. So the zero of these shifts is unsure by about that much, and those from the blank were mostly more negative than the measured ones. This layer's mean shift is negative from the blank and positive from the stack with no layer, so the calculation doesn't show which way it moves a threshold.", "threshold_shift_of_all_cells_V": {"mean": -0.202, "standard_error": 0.072, "cells": 128, "mean_from_the_stack_with_no_layer": 0.062}, "r2SCAN": {"vacuum_step_hafnia_less_silica_eV": -0.721, "slab_gap_eV": 4.178, "highest_filled_state_shares": {"Si": 0.0, "O": 0.92, "Hf": 0.07, "Al": 0.0, "Eu": 0.01}, "lowest_empty_state_shares": {"Si": 0.0, "O": 0.17, "Hf": 0.8, "Al": 0.01, "Eu": 0.03}, "threshold_shift_V": -0.697, "largest_force_left_eV_per_angstrom": 0.083, "dopants": {"Al": {"effective_coordination_number": 3.99, "oxygen_bond_angstrom": 1.763, "share_of_its_oxygens_on_Si": 0.13, "share_of_its_oxygens_on_Hf": 0.8}, "Eu": {"effective_coordination_number": 6.13, "oxygen_bond_angstrom": 2.362, "share_of_its_oxygens_on_Si": 0.33, "share_of_its_oxygens_on_Hf": 0.9}}, "Si_O_Si_bridges": 42, "oxygens_on_one_Si": 12, "O_O_bonds": 0}, "structure_from_the_learned_potentials": {"cell_angstrom": [10.5, 10.5, 29.0], "elements": "Si O O Si Si Si Si O O Si Si O Si O O O O O O Si O O Si O O O O Si O Si O Si O O O O O O Si O O O Si O Si O Si Si O Si O Si Si O O Si O O O O O O O Si O Si O O O O O O O O O Hf Hf Hf O O O Hf O Hf O Hf O Hf Hf Hf O O O Hf O O Hf Hf O O Hf Hf O O O Hf O O Hf O O Hf O O O O O Hf Hf O O Hf O O Hf O O Hf Hf O O O O O O O O O O O Hf O O O O O O Al Al Al O O O Eu O O O Eu O Al O Eu O Eu", "tags": "00011000001101010111011001100101111101110100111110001101111001001010101012121222221222212211211211212121112211121121212211221222211121121121112211111111111111111111", "positions_angstrom": [[0.76, 0.581, 5.961], [4.452, 4.374, 8.127], [8.65, 3.185, 6.85], [5.065, 6.291, 13.148], [10.078, 5.304, 10.291], [4.683, 7.5, 6.66], [5.706, 1.906, 6.053], [0.191, 9.733, 6.668], [2.17, 0.05, 5.308], [8.631, 1.666, 6.261], [6.12, 7.267, 10.595], [4.529, 7.546, 10.378], [9.533, 9.768, 7.81], [6.366, 2.318, 14.13], [4.379, 6.017, 6.048], [0.893, 4.59, 10.986], [1.183, 1.844, 6.886], [3.605, 10.126, 14.544], [8.936, 5.185, 11.458], [6.225, 2.139, 12.49], [5.341, 3.475, 5.789], [5.654, 10.209, 9.522], [8.636, 3.809, 12.268], [3.704, 10.429, 7.563], [3.813, 7.754, 8.016], [4.669, 9.903, 12.101], [10.315, 6.842, 9.847], [9.352, 4.511, 7.454], [2.787, 3.875, 6.15], [4.805, 9.531, 13.685], [4.206, 8.718, 5.67], [6.512, 9.075, 17.722], [10.264, 9.562, 9.263], [8.025, 5.859, 15.908], [6.785, 0.793, 11.754], [7.147, 3.31, 11.859], [7.197, 1.58, 5.511], [6.791, 8.64, 11.187], [3.206, 4.42, 9.177], [6.022, 6.211, 11.82], [8.646, 0.603, 7.503], [3.754, 3.919, 10.593], [1.56, 3.396, 7.098], [2.054, 3.38, 8.643], [3.21, 7.414, 9.45], [2.019, 2.174, 11.506], [0.369, 8.371, 10.225], [3.56, 2.375, 11.02], [1.994, 8.341, 9.944], [7.62, 7.162, 7.809], [9.89, 1.242, 5.268], [4.726, 0.668, 8.594], [5.971, 10.036, 11.116], [4.628, 2.218, 12.23], [8.622, 8.436, 7.806], [0.882, 3.253, 11.927], [7.004, 6.814, 9.309], [3.871, 1.444, 9.744], [5.014, 7.874, 13.726], [9.582, 4.357, 9.05], [0.354, 4.46, 6.818], [0.006, 8.672, 11.739], [4.675, 0.869, 5.334], [4.265, 4.461, 6.502], [9.832, 2.723, 11.894], [3.661, 10.243, 5.938], [2.636, 5.907, 9.337], [8.454, 5.859, 7.225], [9.199, 0.744, 15.192], [5.608, 1.663, 7.67], [3.638, 5.613, 13.152], [6.298, 7.531, 6.922], [7.657, 4.134, 18.699], [6.682, 1.533, 23.73], [1.381, 9.901, 16.766], [5.244, 1.532, 22.204], [1.952, 5.36, 14.276], [10.5, 5.027, 22.2], [6.357, 10.28, 21.917], [9.127, 5.026, 23.668], [3.831, 6.787, 21.725], [10.494, 1.531, 22.201], [2.675, 4.889, 19.908], [5.242, 8.533, 22.21], [3.829, 10.285, 21.722], [7.83, 10.28, 23.302], [9.089, 3.271, 21.717], [9.686, 6.814, 19.337], [7.832, 6.779, 23.302], [7.833, 3.276, 23.3], [8.704, 3.966, 13.876], [6.052, 5.686, 14.274], [3.871, 8.537, 23.682], [7.115, 4.238, 15.26], [3.054, 2.81, 18.299], [9.082, 6.781, 21.718], [1.15, 1.03, 18.061], [8.939, 10.379, 19.634], [1.43, 8.532, 23.729], [4.325, 6.378, 18.333], [2.58, 6.781, 23.307], [6.347, 2.645, 18.619], [6.366, 3.28, 21.909], [5.065, 9.786, 17.777], [5.816, 1.64, 16.912], [9.415, 3.384, 19.277], [1.116, 3.279, 21.909], [6.688, 5.028, 23.73], [7.233, 0.97, 15.554], [8.133, 2.791, 16.206], [4.557, 8.444, 20.154], [2.582, 3.279, 23.303], [2.405, 0.111, 19.231], [9.157, 8.263, 14.488], [1.109, 6.781, 21.916], [10.08, 8.686, 20.068], [1.107, 10.282, 21.916], [6.236, 5.776, 18.26], [2.578, 10.282, 23.306], [9.123, 8.531, 23.672], [6.329, 7.578, 17.096], [4.246, 10.28, 19.524], [3.873, 1.532, 23.678], [3.838, 3.278, 21.721], [3.118, 6.857, 19.724], [6.358, 6.782, 21.919], [1.436, 5.029, 23.729], [10.494, 8.532, 22.202], [5.249, 5.029, 22.205], [5.317, 4.269, 19.615], [7.267, 9.43, 19.105], [7.732, 6.674, 19.191], [9.079, 10.282, 21.715], [10.298, 4.966, 20.188], [10.446, 1.522, 19.963], [6.683, 8.53, 23.732], [9.818, 0.117, 17.856], [5.01, 1.666, 19.982], [1.43, 1.535, 23.731], [7.923, 1.714, 19.367], [9.937, 9.474, 16.098], [9.854, 5.24, 17.945], [3.876, 5.03, 23.674], [9.123, 1.526, 23.675], [6.227, 9.995, 14.342], [2.9, 4.679, 15.945], [1.141, 7.023, 13.808], [0.132, 8.381, 13.431], [2.067, 10.468, 15.236], [9.658, 6.103, 16.443], [9.742, 7.718, 17.152], [0.747, 9.748, 14.364], [5.776, 4.229, 16.842], [7.104, 7.774, 15.009], [1.171, 3.648, 13.486], [0.23, 2.881, 17.7], [1.933, 1.68, 15.84], [1.601, 4.835, 17.842], [0.35, 5.083, 15.642], [3.724, 3.479, 19.864], [1.405, 6.9, 18.772], [10.237, 2.814, 15.352], [7.554, 9.655, 16.532], [3.886, 2.806, 16.294]]}, "structure_after_r2SCAN": {"cell_angstrom": [10.5, 10.5, 29.0], "elements": "Si O O Si Si Si Si O O Si Si O Si O O O O O O Si O O Si O O O O Si O Si O Si O O O O O O Si O O O Si O Si O Si Si O Si O Si Si O O Si O O O O O O O Si O Si O O O O O O O O O Hf Hf Hf O O O Hf O Hf O Hf O Hf Hf Hf O O O Hf O O Hf Hf O O Hf Hf O O O Hf O O Hf O O Hf O O O O O Hf Hf O O Hf O O Hf O O Hf Hf O O O O O O O O O O O Hf O O O O O O Al Al Al O O O Eu O O O Eu O Al O Eu O Eu", "tags": "00011000001101010111011001100101111101110100111110001101111001001010101012121222221222212211211211212121112211121121212211221222211121121121112211111111111111111111", "positions_angstrom": [[0.76, 0.581, 5.961], [4.452, 4.374, 8.127], [8.65, 3.185, 6.85], [5.188, 6.143, 13.141], [10.102, 5.287, 10.292], [4.683, 7.5, 6.66], [5.706, 1.906, 6.053], [0.191, 9.733, 6.668], [2.17, 0.05, 5.308], [8.631, 1.666, 6.261], [6.146, 7.209, 10.581], [4.554, 7.495, 10.377], [9.533, 9.768, 7.81], [6.432, 2.177, 14.127], [4.379, 6.017, 6.048], [0.919, 4.55, 10.964], [1.183, 1.844, 6.886], [3.79, 9.983, 14.596], [8.968, 5.15, 11.464], [6.265, 2.071, 12.485], [5.341, 3.475, 5.789], [5.647, 10.181, 9.506], [8.674, 3.751, 12.245], [3.704, 10.429, 7.563], [3.813, 7.754, 8.016], [4.736, 9.804, 12.115], [10.342, 6.822, 9.842], [9.352, 4.511, 7.454], [2.787, 3.875, 6.15], [4.947, 9.382, 13.681], [4.206, 8.718, 5.67], [6.738, 8.912, 17.722], [10.273, 9.544, 9.256], [8.145, 5.646, 15.995], [6.812, 0.74, 11.717], [7.176, 3.256, 11.861], [7.197, 1.58, 5.511], [6.833, 8.588, 11.138], [3.213, 4.407, 9.189], [6.095, 6.129, 11.779], [8.646, 0.603, 7.503], [3.775, 3.894, 10.595], [1.56, 3.396, 7.098], [2.054, 3.38, 8.643], [3.229, 7.398, 9.455], [2.042, 2.112, 11.443], [0.392, 8.356, 10.218], [3.591, 2.349, 11.021], [2.016, 8.335, 9.931], [7.62, 7.162, 7.809], [9.89, 1.242, 5.268], [4.726, 0.668, 8.594], [6.001, 9.978, 11.089], [4.662, 2.167, 12.228], [8.622, 8.436, 7.806], [0.907, 3.187, 11.87], [7.016, 6.769, 9.286], [3.891, 1.439, 9.736], [5.123, 7.725, 13.71], [9.582, 4.357, 9.05], [0.354, 4.46, 6.818], [0.044, 8.635, 11.738], [4.675, 0.869, 5.334], [4.265, 4.461, 6.502], [9.858, 2.669, 11.819], [3.661, 10.243, 5.938], [2.649, 5.896, 9.342], [8.454, 5.859, 7.225], [9.366, 0.538, 15.152], [5.608, 1.663, 7.67], [3.776, 5.443, 13.145], [6.298, 7.531, 6.922], [7.914, 3.92, 18.627], [6.97, 1.346, 23.676], [1.549, 9.647, 16.777], [5.532, 1.345, 22.15], [2.066, 5.209, 14.222], [10.787, 4.84, 22.146], [6.644, 10.094, 21.863], [9.415, 4.839, 23.614], [4.118, 6.6, 21.671], [10.782, 1.344, 22.147], [2.95, 4.742, 19.914], [5.529, 8.346, 22.156], [4.116, 10.098, 21.668], [8.117, 10.093, 23.248], [9.376, 3.085, 21.663], [9.922, 6.626, 19.331], [8.12, 6.592, 23.248], [8.12, 3.09, 23.246], [8.792, 3.867, 13.847], [6.212, 5.515, 14.228], [4.158, 8.35, 23.628], [7.248, 4.072, 15.254], [3.341, 2.656, 18.284], [9.37, 6.595, 21.664], [1.336, 0.821, 18.027], [9.184, 10.197, 19.612], [1.718, 8.345, 23.675], [4.572, 6.165, 18.301], [2.867, 6.595, 23.253], [6.599, 2.45, 18.597], [6.653, 3.093, 21.855], [5.295, 9.631, 17.78], [6.087, 1.427, 16.904], [9.646, 3.198, 19.27], [1.403, 3.092, 21.855], [6.976, 4.841, 23.676], [7.412, 0.788, 15.5], [8.291, 2.607, 16.115], [4.806, 8.271, 20.104], [2.869, 3.092, 23.249], [2.65, -0.056, 19.153], [9.358, 8.044, 14.488], [1.396, 6.594, 21.862], [10.32, 8.505, 20.024], [1.394, 10.096, 21.862], [6.496, 5.578, 18.221], [2.865, 10.096, 23.252], [9.41, 8.344, 23.618], [6.551, 7.41, 17.125], [4.47, 10.118, 19.515], [4.16, 1.345, 23.624], [4.125, 3.091, 21.667], [3.386, 6.694, 19.688], [6.645, 6.595, 21.865], [1.723, 4.842, 23.675], [10.781, 8.345, 22.148], [5.536, 4.842, 22.151], [5.608, 4.102, 19.613], [7.536, 9.239, 19.082], [7.973, 6.45, 19.183], [9.366, 10.095, 21.661], [10.572, 4.77, 20.142], [10.702, 1.319, 19.924], [6.97, 8.344, 23.678], [10.002, -0.048, 17.813], [5.298, 1.464, 19.953], [1.718, 1.348, 23.677], [8.174, 1.529, 19.35], [10.11, 9.285, 16.085], [10.076, 5.069, 17.926], [4.164, 4.843, 23.62], [9.41, 1.339, 23.621], [6.392, 9.841, 14.285], [3.054, 4.438, 15.831], [1.33, 6.868, 13.633], [0.287, 8.227, 13.395], [2.231, 10.24, 15.266], [9.802, 5.939, 16.452], [9.891, 7.552, 17.147], [0.93, 9.544, 14.366], [5.962, 4.018, 16.837], [7.263, 7.597, 14.989], [1.249, 3.537, 13.427], [0.433, 2.686, 17.688], [2.065, 1.435, 15.881], [1.852, 4.667, 17.826], [0.508, 5.007, 15.586], [3.996, 3.344, 19.835], [1.654, 6.742, 18.762], [10.416, 2.638, 15.338], [7.736, 9.498, 16.499], [4.099, 2.553, 16.21]]}, "run_times": ["melt and quench of 2 cells with the learned potential PET-MAD, 64 runs (164 atoms): 2,429 to 6,359 s each on 4 vCPUs (AMD EPYC, Intel Xeon).", "r²SCAN relaxation in VASP, 128 runs (164 atoms): 1,006 to 4,947 s each on 16 vCPUs (AMD EPYC, Intel Xeon).", "HSE06 single point in VASP, 4 runs (164 atoms): 1,212 to 1,855 s each on 16 vCPUs (AMD EPYC)."]}